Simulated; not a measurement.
{"formula": "Ba2Ir2Sn2B", "space_group": "C2/m", "property": "relaxed structure and formation energy", "method": {"name": "r²SCAN", "program": "our DFT code", "known_error": "On alloys and other crystals with few anions or none in our tests, it missed measured formation enthalpies by 0.05 eV per atom and volumes by 1.5% on average. Its competing phases and elements may have used any of our builds. Put on one zero, their energies agreed within 0.13 meV per atom in nine of ten, but about one magnetic run in fifty ended in another state."}, "notes": ["A learned potential took the relaxation's first steps, and DFT finished it. No distortion of lower symmetry was looked for, except any that an order of spins or orbitals brings, so the crystal may be unstable against one.", "The values with spin–orbit coupling rest on a further run, with no atom moved. All the others leave it out. In our tests on six compounds, our DFT code and VASP differed by 0.01 eV per atom on average in the coupling's effect on the formation energy.", "The hull is built from a list of measured and predicted phases of these elements, in the same method. Most of those were relaxed by a learned potential and then loosely by DFT, which in a few left the potential's cell as it was.", "In our tests the cohesive energies of 22 transition metals missed by 0.4 eV per atom on average, and a compound carries its elements' errors in proportion.", "The states at the Fermi level are averaged over about 0.1 eV.", "Our list of phases has no other structure of this formula, so none was compared.", "r²SCAN puts grey tin, the reference for Sn, about 0.1 eV per atom too far below white tin, the metal (against the real difference in Mehl et al., arXiv:2010.07168). So a metal's formation energy can be about 0.1 eV too high for each Sn atom, as our fit to measured intermetallics also finds, with a wide scatter. That changes its energy above the hull only where elemental Sn is a competing phase."], "structure": {"cell": {"a": 12.438, "b": 4.611, "c": 8.152, "beta": 128.24}, "sites": [["Ba", "4i", 0.4429, 0, 0.6972], ["Ir", "4i", 0.1803, 0, 0.072], ["Sn", "4i", 0.1907, 0, 0.7573], ["B", "2a", 0, 0, 0]], "relaxed_in": "r²SCAN", "before_relaxation": {"source": "a guess, made by putting other elements into another crystal's structure, and relaxing or resizing it with learned potentials", "space_group": "C2/m", "cell": {"a": 12.367, "b": 4.6, "c": 8.22, "beta": 130.15}, "sites": [["Ba", "4i", 0.4404, 0, 0.7001], ["Ir", "4i", 0.1811, 0, 0.0655], ["Sn", "4i", 0.1837, 0, 0.7442], ["B", "2a", 0, 0, 0]]}}, "values": {"formation_energy_eV_per_atom": -0.644, "energy_above_hull_meV_per_atom": 0, "cohesive_energy_eV_per_atom": 5.08, "band_gap_eV": 0.0, "states_at_fermi_level_per_eV_per_atom": 0.36, "unenhanced_sommerfeld_coefficient_mJ_per_K2_per_mol_of_atoms": 0.85, "density_g_per_cm3": 8.21, "volume_Å3_per_atom": 26.23, "magnetic_order": "none", "formation_energy_with_spin_orbit_eV_per_atom": -0.633, "band_gap_with_spin_orbit_eV": 0.0, "states_at_fermi_level_with_spin_orbit_per_eV_per_atom": 0.35, "dimensions_of_bonding": 3, "is_polar": false, "nearest_neighbours_Å": {"Ir–B": 1.93, "Ir–Sn": 2.65, "Ba–B": 3.12}, "neighbours": {"Ba": "2 B at 3.12 Å (95° apart), 6 Sn at 3.46 to 3.93 Å and 6 Ir at 3.49 to 4.00 Å", "Ir": "1 B at 1.93 Å, 3 Sn (1 at 2.65 and 2 at 2.66 Å), 6 Ba at 3.49 to 4.00 Å and 3 Ir (2 at 3.50 and 1 at 3.87 Å)", "Sn": "3 Ir (1 at 2.65 and 2 at 2.66 Å) and 5 Ba (1 at 3.46, 2 at 3.63 and 2 at 3.77 Å) [1 more Ba at 3.93 Å]", "B": "2 Ir at 1.93 Å (180° apart) and 4 Ba at 3.12 Å [BIr₂Ba₄ octahedron, uneven bonds, angles 84 to 96°]"}, "shortest_distances_of_other_pairs_Å": {"Sn–Sn": 3.93}, "lowest_mixture_of_other_formulas": [{"formula": "BaIr2B2", "space_group": "I4/mmm", "share_of_atoms": 0.357, "formation_energy_eV_per_atom": -0.604, "structure_is_from": "the Materials Project"}, {"formula": "Ba3Ir4Sn4", "space_group": "I-43m", "share_of_atoms": 0.262, "formation_energy_eV_per_atom": -0.55, "structure_is_by_analogy": true}, {"formula": "BaSn", "space_group": "Cmcm", "share_of_atoms": 0.191, "formation_energy_eV_per_atom": -0.846, "structure_is_from": "the Materials Project"}, {"formula": "BaIrSn2", "space_group": "Cmcm", "share_of_atoms": 0.191, "formation_energy_eV_per_atom": -0.611, "structure_is_by_analogy": true}], "energy_above_that_mixture_meV_per_atom": -6}, "notes_on_the_results": {"notes": ["The formation energy is relative to bcc Ba, fcc Ir, grey Sn and α-rhombohedral B.", "The relaxed crystal is itself among the listed phases, one built by analogy with a form of Ba₂Ir₂Ge₂B.", "No moments survive from a start with parallel spins."]}, "run_times": {"relaxation_and_ground_state": ["The learned potential PET-MAD, first guess at the structure, which DFT may not use (7 atoms): 10 s on 4 vCPUs (Intel Xeon).", "Our DFT code, r²SCAN single point, 3 runs (7 atoms): from 10 s (192 k-points, light settings) to 29 s (60 k-points, spin-polarised) on 4 vCPUs (Intel Xeon), summing to 58 s.", "Our DFT code, r²SCAN single point (7 atoms, 480 k-points): 12 s on 16 vCPUs (AMD EPYC).", "Our DFT code, r²SCAN relaxation (7 atoms, 240 k-points, 7 steps): 15 s on 16 vCPUs (AMD EPYC).", "Our DFT code, r²SCAN single point with band energies (7 atoms, 288 k-points, bands at 315 k-points): 14 s on 16 vCPUs (AMD EPYC).", "Our DFT code, r²SCAN single point with density of states (7 atoms, 108 k-points, 864-point k-mesh for the density of states): 12 s on 16 vCPUs (AMD EPYC).", "Our DFT code, r²SCAN+SOC single point with density of states (7 atoms, 108 k-points, 864-point k-mesh for the density of states): 30 s on 16 vCPUs (AMD EPYC).", "Together these used 27 vCPU-minutes."]}}